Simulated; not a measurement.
{"formula": "Co5Zn4", "space_group": "I4/mmm", "property": "relaxed structure and formation energy", "method": {"name": "r²SCAN", "program": "dft", "known_error": "On magnetic metals in our tests, it missed measured formation enthalpies by 0.08 eV per atom and volumes by 2% on average. Its competing phases and elements may have used any of our builds. Put on one zero, their energies agreed within 0.13 meV per atom in nine of ten, but about one magnetic run in fifty ended in another state."}, "notes": ["A learned potential took the relaxation's first steps, and DFT finished it. No distortion of lower symmetry was looked for, except any that an order of spins or orbitals brings, so the crystal may be unstable against one.", "The hull is built from a list of measured and predicted phases of these elements, in the same method. Most of those were relaxed by a learned potential and then loosely by DFT, which in a few left the potential's cell as it was.", "In our tests the cohesive energies of 22 transition metals missed by 0.4 eV per atom on average, and a compound carries its elements' errors in proportion.", "The states at the Fermi level are averaged over about 0.1 eV.", "A label such as Co1 counts that element's sites, in the structure's order.", "The formation energy is relative to ferromagnetic fcc Co (lower in r²SCAN than its usual form) and hcp Zn.", "Our list of phases has no other structure of this formula, so none was compared.", "r²SCAN puts the magnetic metals Cr, Fe and Co too low in energy beside many of their compounds, so one that has been made can seem unstable, most of all where that element is among its competing phases. In our tests, the formation energies of CoSb, Co₂P, Zr₂Co, HfCo₂, FeGe, FeSi and Cr₃Si lay about 0.1 to 0.2 eV per atom above measured ones, but those of Pt's alloys with Cr or Fe (CrPt₃, FePt, FePt₃ and Fe₃Pt) lay about as far below.", "r²SCAN can give a metal moments that are too large, or that the real one lacks, and can choose the wrong order."], "structure": {"cell": {"a": 7.712, "c": 3.64}, "sites": [["Co", "2a", 0, 0, 0], ["Co", "8h", 0.335, 0.335, 0], ["Zn", "8i", 0.3232, 0, 0]], "relaxed_in": "r²SCAN", "before_relaxation": {"source": "a calculated one from the Alexandria database", "space_group": "I4/mmm", "cell": {"a": 7.666, "c": 3.731}, "sites": [["Co", "2a", 0, 0, 0], ["Co", "8h", 0.3414, 0.3414, 0], ["Zn", "8i", 0.3205, 0, 0]]}}, "values": {"formation_energy_eV_per_atom": 0.047, "energy_above_hull_meV_per_atom": 98, "cohesive_energy_eV_per_atom": 3.23, "band_gap_eV": 0.0, "states_at_fermi_level_per_eV_per_atom": 0.58, "unenhanced_sommerfeld_coefficient_mJ_per_K2_per_mol_of_atoms": 1.36, "density_g_per_cm3": 8.53, "volume_Å3_per_atom": 12.03, "magnetic_order": "ferromagnetic", "kind_of_order_is_decided_in_this_method": true, "net_moment_μB_per_formula_unit": 7.99, "dimensions_of_bonding": 3, "is_polar": false, "nearest_neighbours_Å": {"Co–Zn": 2.49}, "neighbours": {"Co1": "4 Zn at 2.49 Å and 8 Co at 2.56 Å [cuboctahedron]", "Co2": "6 Zn (4 at 2.53 and 2 at 2.59 Å) and 6 Co (2 at 2.54, 2 at 2.56 and 2 at 2.60 Å) [cuboctahedron]", "Zn": "7 Co (1 at 2.49, 4 at 2.53 and 2 at 2.59 Å) and 5 Zn (4 at 2.65 and 1 at 2.73 Å) [cuboctahedron]"}, "lowest_mixture_of_other_formulas": [{"formula": "Co2Zn3", "space_group": "P4_132", "share_of_atoms": 0.741, "formation_energy_eV_per_atom": -0.069, "structure_is_from": "our own calculations"}, {"formula": "Co", "share_of_atoms": 0.259}], "energy_above_that_mixture_meV_per_atom": 98, "lower_form_from_the_search_of_magnetic_orders": {"space_group": "Fmmm", "cell": {"a": 3.792, "b": 10.093, "c": 11.385}, "sites": [["Co", "4a", 0, 0, 0], ["Co", "8h", 0, 0.3318, 0], ["Co", "8i", 0, 0, 0.3402], ["Zn", "16m", 0, 0.1618, 0.164]]}}, "notes_on_the_results": {"notes": ["The search of magnetic orders also led to another form, with space group Fmmm and 12.10 Å³ per atom, which is 10 meV per atom lower, and which the energy above the hull doesn't count. That form is ferromagnetic, with moments of up to 1.89 μB within atomic spheres.", "Neighbours in that form: Co1 has 4 Zn at 2.48 Å and 8 Co (4 at 2.54 and 4 at 2.63 Å) [cuboctahedron]. Co2 has 6 Co (2 at 2.49, 2 at 2.51 and 2 at 2.54 Å) and 6 Zn (2 at 2.54 and 4 at 2.66 Å) [cuboctahedron]. Co3 has 6 Co (2 at 2.49, 2 at 2.63 and 2 at 2.79 Å) and 6 Zn (4 at 2.50 and 2 at 2.59 Å) [cuboctahedron]. Zn has 7 Co at 2.48 to 2.66 Å and 5 Zn (2 at 2.60, 1 at 2.65 and 2 at 2.72 Å) [cuboctahedron].", "The other values and the later notes are of the crystal, and not of that form."]}, "run_times": {"relaxation_and_ground_state": ["The learned potential PET-OMat, first guess at the structure, which DFT may not use (9 atoms): 12 s on 4 vCPUs (AMD EPYC).", "r²SCAN single point, 11 runs: from 9 s (9 atoms, 320 k-points, light settings) to 31 s (9 atoms, 320 k-points, spin-polarised, light settings) on 4 vCPUs (Intel Xeon), summing to 4.0 min.", "r²SCAN single point, 11 runs (spin-polarised): from 11 s (18 atoms, 160 k-points, light settings) to 87 s (18 atoms, 450 k-points) on 16 vCPUs (Intel Xeon), summing to 6.7 min.", "r²SCAN relaxation, 7 runs (spin-polarised): from 17 s (9 atoms, 360 k-points, 8 steps) to 75 s (36 atoms, 5×5×5 k-mesh, 6 steps) on 16 vCPUs (Intel Xeon), summing to 5.6 min.", "r²SCAN single point with band energies (9 atoms, 1,029 k-points, bands at 229 k-points, spin-polarised): 44 s on 16 vCPUs (Intel Xeon).", "Together these used 3.7 vCPU-hours."]}}